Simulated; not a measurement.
{"material": "amorphous SiO₂/largely crystalline HfO₂ with an oxide layer of 50% Ce and 50% Dy", "family": "dipole layers between amorphous silica and largely crystalline hafnia", "design": {"dopant": "Ce", "codopant": "Dy", "share": 50}, "added_cations_1e14_per_cm2": {"Ce": 3.63, "Dy": 3.63}, "method": "Learned potentials made this structure. NEP89 quenched the two films, and PET-MAD relaxed them, and then, with every mass set to 25 u, melted the middle of the stack at 5000 K, held it at 3200 K for 4.5 ps, cooled it to 1400 K in 9 ps and then to 100 K, and relaxed it. r²SCAN in our DFT code at 500 eV (PAW, Γ point, dipole correction) then relaxed it for up to 12 steps, towards 0.12 eV/Å. Atoms tagged 0 stayed where the potentials put them, and those tagged 2 moved as one body. The undoped stacks' and crystalline oxides' values were calculated beforehand in our DFT code, with the same PAW files. A threshold shift is the vacuum step of a blank, which is the same stack with a layer of HfO₂, less this stack's. The learned potential is poor for open 4f shells, so it melted Y in place of Dy, and only the DFT relaxation tells the two apart. There Dy is trivalent, with its 4f electrons held in the core, so their levels are left out of the gap.", "check_against_measurements": "This method missed its check: for six elements, differences between mean shifts were 0.32 V off, where 0.25 was allowed and predicting no change gives 0.44. That supports a large change's direction, and not its size. The other quantities are unchecked. No measured shift was compared for Ce. Measured with Dy alone, in other stacks: about −0.25 V from a 1 nm cap, of which an unknown share reached the interface (Van Elshocht et al., Journal of Vacuum Science and Technology B 27, 209, 2009).", "limits": "There is no silicon channel, gate metal or fixed charge, and the layer was put at the interface by hand. The potentials have no explicit long-range electrostatics. PET-MAD's energies favour large dipoles more than r²SCAN's do, so it probably exaggerates differences between layers. The slab's free faces can set its gap. The melt's height is fixed by an assumed volume for each oxide, which the added thickness mostly repeats.", "note": "This is one small glass. Its step scatters from glass to glass by 0.6 to 1.2 V, depending on the layer, so only the mean of many is a prediction. A state's shares are as our DFT code divides it among the atoms, and another division would give other shares.", "caution": "Some of these results are doubtful; see the notes after them.", "zero_of_the_shifts": "The blank only adds HfO₂ to HfO₂, which should shift nothing, yet its vacuum step lies 0.26 ± 0.05 V from that of the stack with no layer, for an unknown cause. So the zero of these shifts is unsure by about that much, and those from the blank were mostly more negative than the measured ones.", "threshold_shift_of_all_cells_V": {"mean": -0.493, "standard_error": 0.064, "cells": 121, "mean_from_the_stack_with_no_layer": -0.224}, "r2SCAN": {"vacuum_step_hafnia_less_silica_eV": -0.851, "slab_gap_eV": 1.094, "highest_filled_state_shares": {"Si": 0.0, "O": 0.96, "Hf": 0.04, "Ce": 0.0, "Dy": 0.0}, "lowest_empty_state_shares": {"Si": 0.0, "O": 0.03, "Hf": 0.0, "Ce": 0.97, "Dy": 0.0}, "threshold_shift_V": -0.944, "largest_force_left_eV_per_angstrom": 0.075, "dopants": {"Ce": {"effective_coordination_number": 5.17, "oxygen_bond_angstrom": 2.261, "share_of_its_oxygens_on_Si": 0.24, "share_of_its_oxygens_on_Hf": 0.81}, "Dy": {"effective_coordination_number": 5.28, "oxygen_bond_angstrom": 2.26, "share_of_its_oxygens_on_Si": 0.43, "share_of_its_oxygens_on_Hf": 0.67}}, "Si_O_Si_bridges": 41, "oxygens_on_one_Si": 14, "O_O_bonds": 0}, "structure_from_the_learned_potentials": {"cell_angstrom": [10.5, 10.5, 29.0], "elements": "Si O O Si O O Si O O O O O O O O O O O Si Si O Si O O O O Si Si O O Si O O Si Si O Si O Si Si O O O O Si Si O O O O O O O Si Si O O O Si Si Si O O Si O O O Si O O O Si O O O O Hf O O O O Hf O O O O Hf O O O O O O Hf O Hf O O Hf O O O O Hf Hf Hf Hf Hf O Hf Hf Hf Hf O Hf Hf Hf O Hf O O O O Hf O Hf O O O O O O O O O O Hf O O Hf O Hf O O O O Ce O O Dy O Ce Dy Dy O O O O Dy O O O Ce O O Ce", "tags": "0010011010001101100100001001101110110010011110000110110111001001011101011112112111121122221212222122122211212111212211221112211122121222112221121111111111111111111111", "positions_angstrom": [[9.808, 4.388, 5.949], [6.827, 3.411, 7.743], [1.098, 0.145, 17.689], [0.954, 9.727, 6.396], [6.502, 7.398, 5.4], [5.085, 6.957, 9.711], [2.967, 4.461, 9.039], [2.878, 5.903, 8.305], [8.442, 7.371, 9.822], [0.759, 0.532, 5.41], [5.803, 4.938, 5.952], [9.678, 7.114, 7.404], [6.626, 7.467, 11.795], [6.32, 4.51, 10.039], [9.866, 4.404, 7.564], [2.996, 8.297, 9.233], [0.504, 8.164, 14.448], [4.779, 7.23, 7.237], [6.358, 0.833, 6.384], [10.055, 1.713, 10.439], [8.28, 4.0, 5.554], [10.03, 7.358, 5.841], [0.396, 3.266, 5.456], [7.738, 0.859, 7.283], [8.014, 5.377, 11.789], [0.888, 8.255, 5.715], [6.811, 3.658, 6.146], [9.563, 7.529, 14.072], [2.226, 9.938, 11.15], [4.859, 0.7, 7.1], [0.095, 4.221, 8.977], [4.114, 8.258, 11.687], [5.406, 4.157, 12.526], [3.263, 0.778, 7.535], [5.833, 3.322, 9.028], [2.857, 4.88, 10.653], [3.914, 7.117, 8.58], [10.159, 9.804, 7.418], [6.722, 4.318, 11.576], [6.037, 6.415, 6.595], [4.265, 3.652, 8.562], [5.084, 7.26, 16.33], [5.966, 1.955, 9.805], [1.601, 3.68, 8.694], [5.487, 8.101, 10.825], [0.844, 1.93, 6.261], [7.196, 6.24, 7.754], [6.655, 10.052, 5.403], [10.175, 5.834, 5.274], [2.921, 2.02, 11.574], [0.325, 5.526, 9.947], [2.39, 1.992, 6.824], [1.711, 7.27, 11.321], [2.449, 0.931, 10.515], [7.415, 8.677, 5.797], [0.972, 1.252, 9.93], [9.731, 3.224, 9.919], [3.318, 0.862, 9.141], [9.21, 0.554, 7.93], [8.287, 7.394, 8.172], [3.966, 8.212, 16.969], [6.299, 2.237, 5.54], [8.869, 8.301, 5.153], [2.734, 8.454, 10.856], [10.222, 1.77, 7.461], [9.157, 7.638, 12.478], [9.79, 1.664, 12.005], [8.11, 6.984, 11.403], [7.6, 8.695, 7.44], [9.006, 0.683, 9.577], [2.43, 9.941, 7.064], [1.454, 5.686, 11.127], [8.626, 1.648, 17.131], [2.788, 10.323, 20.149], [0.075, 6.722, 16.92], [6.212, 9.002, 23.836], [8.684, 6.259, 16.507], [4.565, 9.746, 17.07], [2.714, 9.005, 23.838], [6.36, 1.4, 15.776], [7.501, 2.966, 12.066], [1.064, 0.794, 19.584], [10.192, 0.335, 15.4], [4.459, 6.6, 21.833], [2.759, 0.127, 15.22], [6.742, 0.625, 13.161], [4.457, 2.602, 23.409], [9.71, 6.564, 23.794], [0.961, 9.324, 22.024], [2.711, 3.75, 23.847], [9.15, 4.299, 16.857], [6.208, 1.309, 23.78], [2.539, 7.981, 16.23], [2.711, 10.439, 22.304], [0.953, 1.354, 21.824], [6.213, 10.44, 22.307], [4.457, 1.349, 21.824], [4.163, 5.289, 18.032], [9.712, 10.444, 22.31], [9.712, 9.007, 23.842], [9.64, 4.925, 20.156], [4.462, 9.322, 22.018], [7.961, 1.353, 21.828], [4.462, 7.856, 23.414], [3.485, 3.284, 18.204], [7.792, 5.02, 19.256], [0.958, 2.602, 23.414], [5.07, 5.248, 16.11], [6.206, 3.751, 23.837], [0.948, 4.156, 19.644], [1.258, 9.639, 15.827], [6.349, 2.421, 13.826], [7.964, 7.856, 23.415], [6.345, 0.04, 20.133], [6.209, 5.19, 22.313], [2.71, 5.191, 22.32], [4.373, 6.464, 19.67], [8.41, 2.668, 14.66], [0.962, 7.858, 23.419], [9.709, 1.311, 23.785], [7.284, 3.176, 18.774], [6.52, 4.318, 15.019], [0.675, 3.512, 14.797], [9.711, 5.194, 22.321], [7.964, 6.602, 21.832], [4.564, 10.064, 19.221], [6.928, 5.321, 17.306], [6.095, 5.4, 20.177], [7.962, 4.076, 22.027], [7.965, 9.325, 22.022], [2.622, 2.376, 16.679], [2.711, 6.563, 23.79], [9.762, 10.402, 20.159], [2.707, 1.309, 23.775], [0.96, 4.077, 22.032], [6.214, 6.56, 23.785], [7.311, 3.21, 16.648], [5.775, 8.084, 19.628], [4.456, 4.073, 22.022], [7.959, 2.604, 23.414], [9.708, 3.753, 23.846], [4.221, 1.24, 16.098], [2.69, 5.279, 20.187], [0.957, 6.605, 21.836], [2.272, 2.569, 19.697], [9.603, 5.916, 14.517], [7.809, 8.575, 19.622], [1.121, 4.869, 12.481], [6.058, 9.466, 10.258], [7.062, 0.662, 11.028], [5.093, 3.297, 16.878], [9.639, 3.601, 13.235], [3.255, 3.628, 12.929], [8.182, 1.294, 19.331], [4.369, 2.28, 14.285], [8.47, 6.847, 18.501], [10.331, 2.41, 19.089], [8.452, 8.048, 15.2], [8.079, 10.424, 15.786], [4.413, 1.373, 18.348], [3.357, 5.14, 14.984], [1.513, 4.376, 17.765], [0.194, 2.352, 16.585], [3.595, 8.041, 18.581], [7.891, 9.781, 17.953], [1.425, 5.844, 15.707]]}, "structure_after_r2SCAN": {"cell_angstrom": [10.5, 10.5, 29.0], "elements": "Si O O Si O O Si O O O O O O O O O O O Si Si O Si O O O O Si Si O O Si O O Si Si O Si O Si Si O O O O Si Si O O O O O O O Si Si O O O Si Si Si O O Si O O O Si O O O Si O O O O Hf O O O O Hf O O O O Hf O O O O O O Hf O Hf O O Hf O O O O Hf Hf Hf Hf Hf O Hf Hf Hf Hf O Hf Hf Hf O Hf O O O O Hf O Hf O O O O O O O O O O Hf O O Hf O Hf O O O O Ce O O Dy O Ce Dy Dy O O O O Dy O O O Ce O O Ce", "tags": "0010011010001101100100001001101110110010011110000110110111001001011101011112112111121122221212222122122211212111212211221112211122121222112221121111111111111111111111", "positions_angstrom": [[9.808, 4.388, 5.949], [6.827, 3.411, 7.743], [1.003, 0.037, 17.359], [0.954, 9.727, 6.396], [6.502, 7.398, 5.4], [5.049, 6.891, 9.726], [2.967, 4.463, 9.031], [2.878, 5.903, 8.305], [8.414, 7.363, 9.797], [0.759, 0.532, 5.41], [5.803, 4.938, 5.952], [9.678, 7.114, 7.404], [6.581, 7.388, 11.787], [6.334, 4.512, 9.955], [9.866, 4.404, 7.564], [3.016, 8.311, 9.229], [0.472, 8.063, 14.208], [4.779, 7.23, 7.237], [6.358, 0.833, 6.384], [10.061, 1.666, 10.403], [8.28, 4.0, 5.554], [10.03, 7.358, 5.841], [0.396, 3.266, 5.456], [7.738, 0.859, 7.283], [7.985, 5.326, 11.729], [0.888, 8.255, 5.715], [6.811, 3.658, 6.146], [9.528, 7.448, 13.892], [2.228, 9.941, 11.153], [4.859, 0.7, 7.1], [0.103, 4.21, 8.967], [4.091, 8.236, 11.691], [5.35, 4.109, 12.374], [3.263, 0.778, 7.535], [5.82, 3.3, 9.002], [2.839, 4.902, 10.636], [3.914, 7.117, 8.58], [10.159, 9.804, 7.418], [6.692, 4.277, 11.486], [6.037, 6.415, 6.595], [4.265, 3.652, 8.562], [5.019, 7.157, 16.026], [5.94, 1.932, 9.782], [1.607, 3.667, 8.695], [5.45, 8.041, 10.825], [0.844, 1.93, 6.261], [7.196, 6.24, 7.754], [6.655, 10.052, 5.403], [10.175, 5.834, 5.274], [2.786, 2.059, 11.469], [0.304, 5.532, 9.912], [2.39, 1.992, 6.824], [1.68, 7.29, 11.283], [2.401, 0.907, 10.461], [7.415, 8.677, 5.797], [0.929, 1.141, 9.822], [9.77, 3.198, 9.928], [3.329, 0.844, 9.136], [9.21, 0.554, 7.93], [8.287, 7.394, 8.172], [3.889, 8.107, 16.647], [6.299, 2.237, 5.54], [8.869, 8.301, 5.153], [2.723, 8.458, 10.846], [10.222, 1.77, 7.461], [9.143, 7.616, 12.317], [9.806, 1.605, 11.962], [8.055, 6.93, 11.339], [7.6, 8.695, 7.44], [8.978, 0.669, 9.563], [2.43, 9.941, 7.064], [1.428, 5.712, 11.089], [8.54, 1.516, 16.842], [2.635, 10.185, 19.798], [-0.004, 6.656, 16.674], [6.06, 8.872, 23.473], [8.594, 6.159, 16.268], [4.472, 9.642, 16.754], [2.562, 8.875, 23.475], [6.274, 1.33, 15.547], [7.465, 2.907, 11.93], [0.927, 0.661, 19.265], [10.14, 0.263, 15.096], [4.307, 6.469, 21.471], [2.692, 0.026, 14.911], [6.858, 0.5, 13.07], [4.305, 2.472, 23.047], [9.558, 6.433, 23.432], [0.809, 9.194, 21.662], [2.558, 3.62, 23.485], [9.079, 4.21, 16.559], [6.056, 1.179, 23.418], [2.464, 7.869, 15.912], [2.559, 10.309, 21.942], [0.801, 1.224, 21.462], [6.061, 10.31, 21.945], [4.304, 1.219, 21.462], [4.009, 5.217, 17.666], [9.56, 10.314, 21.948], [9.56, 8.877, 23.48], [9.521, 4.802, 19.823], [4.31, 9.192, 21.656], [7.809, 1.223, 21.466], [4.31, 7.726, 23.052], [3.382, 3.182, 17.914], [7.655, 4.927, 19.004], [0.806, 2.472, 23.052], [5.013, 5.146, 15.834], [6.053, 3.62, 23.475], [0.808, 4.018, 19.318], [1.202, 9.54, 15.519], [6.293, 2.323, 13.638], [7.811, 7.726, 23.052], [6.214, -0.084, 19.777], [6.057, 5.06, 21.951], [2.557, 5.061, 21.958], [4.231, 6.351, 19.333], [8.388, 2.539, 14.468], [0.809, 7.728, 23.057], [9.557, 1.181, 23.423], [7.216, 3.08, 18.5], [6.493, 4.191, 14.757], [0.621, 3.464, 14.584], [9.559, 5.063, 21.958], [7.812, 6.472, 21.47], [4.423, 9.95, 18.9], [6.832, 5.218, 17.042], [5.907, 5.244, 19.829], [7.809, 3.946, 21.665], [7.813, 9.194, 21.66], [2.533, 2.292, 16.375], [2.559, 6.433, 23.428], [9.609, 10.267, 19.804], [2.555, 1.178, 23.413], [0.808, 3.947, 21.67], [6.062, 6.43, 23.423], [7.248, 3.106, 16.408], [5.665, 7.938, 19.304], [4.304, 3.943, 21.66], [7.807, 2.474, 23.052], [9.556, 3.623, 23.484], [4.124, 1.134, 15.819], [2.567, 5.112, 19.821], [0.805, 6.474, 21.474], [2.125, 2.422, 19.34], [9.542, 5.835, 14.299], [7.687, 8.489, 19.271], [1.085, 4.904, 12.436], [6.041, 9.379, 10.215], [7.062, 0.575, 10.92], [5.009, 3.205, 16.612], [9.582, 3.578, 13.088], [3.204, 3.646, 12.811], [8.029, 1.158, 19.017], [4.32, 2.161, 14.015], [8.368, 6.726, 18.232], [10.204, 2.281, 18.745], [8.409, 7.974, 14.985], [7.989, 10.367, 15.392], [4.284, 1.26, 18.047], [3.291, 5.027, 14.729], [1.382, 4.267, 17.437], [0.091, 2.194, 16.31], [3.485, 7.946, 18.252], [7.747, 9.679, 17.593], [1.355, 5.715, 15.513]]}, "notes_on_the_results": {"known_limit": "Where our DFT code holds a lanthanide's 4f shell in the core, it uses pslibrary's PAW files with an added f projector. That projector was set by agreement with VASP, so a repeat in VASP isn't wholly independent. "}, "run_times": ["melt and quench of 2 cells with the learned potential PET-MAD, 64 runs (166 atoms): 2,069 to 6,482 s each on 4 vCPUs (AMD EPYC, Intel Xeon).", "r²SCAN relaxation in our DFT code, 128 runs (166 atoms): 449 to 12,205 s each on 16 vCPUs (AMD EPYC, Intel Xeon).", "HSE06 single point in our DFT code, 3 runs (166 atoms): 586 to 864 s each on 16 vCPUs (AMD EPYC, Intel Xeon)."]}